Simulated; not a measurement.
{"formula": "AgTe4Se7", "space_group": "Cm", "property": "Bader charges", "method": {"name": "r²SCAN+rVV10, with Bader's analysis of the density", "program": "our DFT code", "known_error": "In our tests on over 100 crystals, our DFT code's and VASP's mean charges of an element differed by 0.01 e in the median, and by about 0.3 e at most, in perchlorates, where our DFT code's match a calculation with all the electrons."}, "notes": ["Sites are numbered by element in the order of the structure's list, and are given only where an element's atoms differ by 0.05 e or more.", "A Bader charge is not an oxidation state: in a salt it's usually smaller, and in an alloy it also counts how the atoms share the space.", "Our own script averages the atoms' charges, and gives any maximum of the density on a bond between two like atoms of a non-metal or metalloid to those atoms.", "Electrons between the atoms, as in an electride, count as an atom's unless the density has a maximum there.", "The values leave out spin–orbit coupling."], "caution": "The crystal's structure or ground state is in some doubt; see the notes after the results.", "values": {"mean_charges_e": {"Ag": 0.37, "Te": 0.66, "Se": -0.43}, "charges_of_unlike_sites_e": {"Te1": 0.69, "Te2": 0.75, "Te3": 0.48, "Te4": 0.72, "Se1": -0.4, "Se2": -0.44, "Se3": -0.38, "Se4": -0.38, "Se5": -0.47, "Se6": -0.49, "Se7": -0.44}, "mean_basin_volumes_Å3": {"Ag": 19.2, "Te": 26.3, "Se": 29.0}}, "structure": {"cell": {"a": 13.486, "b": 3.985, "c": 12.864, "beta": 108.67}, "sites": [["Ag", "2a", 0, 0, 0], ["Te", "2a", 0.1009, 0, 0.4238], ["Te", "2a", 0.2379, 0, 0.8666], ["Te", "2a", 0.4138, 0, 0.5808], ["Te", "2a", 0.7664, 0, 0.1587], ["Se", "2a", 0.0707, 0, 0.6239], ["Se", "2a", 0.1405, 0, 0.1966], ["Se", "2a", 0.3751, 0, 0.0748], ["Se", "2a", 0.4633, 0, 0.3277], ["Se", "2a", 0.6219, 0, 0.9407], ["Se", "2a", 0.772, 0, 0.478], ["Se", "2a", 0.8518, 0, 0.8106]], "relaxed_in": "r²SCAN+rVV10", "starting_structure": "a calculated one from the Alexandria database"}, "ground_state": {"method": "r²SCAN+rVV10", "program": "our DFT code", "energy_above_hull_meV_per_atom": 93, "magnetic_order": "none"}, "notes_on_the_results": {"notes": ["The remaining notes are on the crystal's structure and ground state.", "Started from a learned potential's guess instead, DFT relaxes the crystal into another form, with space group Cm and 27.90 Å³ per atom, which is 8 meV per atom lower, and which the energy above the hull doesn't count."]}, "run_times": {"this_property": ["Our DFT code, r²SCAN+rVV10 single point with Bader charges (12 atoms, 320 k-points): 82 s on 16 vCPUs (Intel Xeon)."]}}